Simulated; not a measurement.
{"formula": "Li2VO(SO4)2", "space_group": "I4cm", "property": "spontaneous polarisation and its reversal", "method": {"name": "r²SCAN+U (U = 1 eV on V), by the Berry phase along a path from a relaxed non-polar structure, at 0 K", "program": "The DFT code, with our own scripts for that structure, the path, the branch and the barrier", "known_error": "In our tests on 22 ferroelectric phases, the polarisation at 0 K was typically 28% from the one measured at finite temperature and usually too high, by half or more in all five with barriers under 5 meV per atom. At worst it was 6.6 times the measured one in SrBi₂Ta₂O₉ and 3.5 times in Sn₂P₂S₆, or 1.9 and 2.3 times other published values, which we took up only after seeing those misses. No measurement tests the barrier or the field."}, "notes": ["The polarisation by this route is the change from the reference, a non-polar structure halfway to the reversed crystal, on the one branch that the Berry phase follows over 7 points of a path from there to the crystal, which are interpolated and not relaxed. It is the charge that this route carries, and one that moves other atoms, or turns whole molecules, can give another size or the opposite sign.", "The shifts of the crystal's sites run from the reference to the crystal, and are measured from the mean of the O atoms.", "The reference is the top of the path. Another route could be easier.", "References were sought only in the crystal's primitive cell. An antipolar order that needs a larger cell wasn't tried, and could lie far lower, even below the crystal.", "The remaining notes are on the crystal's structure and ground state.", "r²SCAN+U can choose the wrong magnetic order, or give one to a crystal that really has none.", "A U can give moments to a compound with one d electron that really has none, as it does the metal SrVO₃, and VO₂, whose ions really pair."], "caution": "Some of these results are doubtful; see the notes after them.", "structure": {"cell": {"a": 8.809, "c": 8.732}, "sites": [["Li", "8c", 0.1116, 0.6116, 0], ["V", "4a", 0, 0, 0.1669], ["S", "8c", 0.1953, 0.6953, 0.6426], ["O", "4a", 0, 0, 0.3476], ["O", "8c", 0.1104, 0.6104, 0.5274], ["O", "8c", 0.1552, 0.6552, 0.7969], ["O", "16d", 0.1366, 0.1755, 0.6142]], "relaxed_in": "r²SCAN+U (U = 1 eV on V)", "starting_structure": "a calculated one from the Materials Cloud three-dimensional crystals database, as copied in the data set Massive Atomic Diversity"}, "values": {"spontaneous_polarisation_μC_per_cm2": null, "switching_barrier_upper_bound_meV_per_atom": 97.8, "polar_well_depth_upper_bound_meV_per_atom": null, "ideal_switching_field_upper_bound_MV_per_cm": null, "polarisation_by_this_route_μC_per_cm2": 12.1, "its_components_along_the_axes_μC_per_cm2": {"c": 12.1}, "quanta_between_branches_μC_per_cm2": {"c": 41.3}, "shifts_along_the_polarisation_Å": {"Li": -1.17, "V": 0.29, "S": 0.08, "O1": -0.32, "O2": 0.5, "O3": 0.0, "O4": -0.17}, "reference_band_gap_eV": 1.66, "reference_energy_above_the_crystal_meV_per_atom": null, "reference_structure": {"space_group": "I4/mcm", "cell": {"a": 9.034, "c": 7.209}, "sites": [["Li", "8h", 0.1016, 0.6016, 0], ["V", "4c", 0, 0, 0], ["S", "8h", 0.3056, 0.8056, 0], ["O", "4a", 0, 0, 0.25], ["O", "16k", 0.1386, 0.8221, 0], ["O", "16l", 0.1282, 0.6282, 0.3367]]}}, "ground_state": {"method": "r²SCAN+U", "program": "dft", "energy_above_hull_meV_per_atom": 1, "magnetic_order": "antiferromagnetic"}, "notes_on_the_results": {"notes": ["The polarisation is given as this route's and not as the crystal's, since the route carries so little charge for its barrier that a field is unlikely to drive it.", "Relaxed with its symmetry held, the reference came out 97.8 meV per atom above the crystal. It is given with its own axes, origin and order of sites.", "No switching field is given, since the polarisation, as interpolated over 4 even steps, grows only slowly along part of the path, or falls there.", "The path has a gap at every point that was calculated.", "With a U this crystal's electrons have several states, which weren't searched again in the reference. That could therefore lie lower, so its energy, the well's depth and the field aren't given as values. Where a reference slides back into the crystal, it is relaxed again from a symmetric filling of the orbitals, which can leave it tens of meV per atom too high."]}, "run_times": {"this_property": ["r²SCAN+U relaxation, 2 runs (28 atoms, spin-polarised): 10 s (32 k-points, 2 steps) and 18 s (3×3×3 k-mesh, 8 steps) on 16 vCPUs (AMD EPYC).", "r²SCAN+U single point (28 atoms, 5×5×5 k-mesh, spin-polarised): 16 s on 16 vCPUs (Intel Xeon).", "r²SCAN+U single point with band energies, 2 runs (28 atoms, 5×5×5 k-mesh, spin-polarised): 16 s (bands at 9 k-points) and 26 s (bands at 44 k-points) on 16 vCPUs.", "r²SCAN+U single point with Berry-phase polarisation, 7 runs (28 atoms, 4×4×4 k-mesh, spin-polarised): 51 to 89 s each on 16 vCPUs (AMD EPYC), summing to 7.4 min.", "Together these used 2.4 vCPU-hours."]}}